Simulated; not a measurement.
{"formula": "Na2SiO2(OH)2·4H2O", "space_group": "P-1", "property": "electric field gradients and quadrupole couplings", "method": {"name": "r²SCAN+rVV10", "program": "dft", "known_error": "In our tests on 74 crystals, 83 quadrupole couplings of various elements lay typically 10% from the measured ones, and within 25% four times in five, though small ones can be far off."}, "notes": ["The gradients are for atoms at rest. Vzz is the tensor's principal value of largest size. A coupling is the size of eQVzz/h, for the isotope's tabulated quadrupole moment Q (Stone, IAEA, INDC(NDS)-0833, 2021). A site's number counts its element's sites in the structure's order.", "Our tests had no ²H. Where water or a CH₃, NH₃ or NH₄ group turns, a measured coupling is an average, and can be far smaller.", "The remaining notes are on the crystal's structure and ground state.", "The gap in r²SCAN+rVV10 is typically 20 to 30% too narrow, by our tests."], "caution": "Some of these results are doubtful; see the notes after them.", "values": {"sites": {"Na1": {"Vzz_1e21_V_per_m2": 1.29, "asymmetry": 0.23, "Vzz_axis": "at 88° to its shortest bond (to O)", "isotope": "23Na", "quadrupole_coupling_size_MHz": 3.24, "highest_NQR_line_MHz": 1.64}, "Na2": {"Vzz_1e21_V_per_m2": -0.77, "asymmetry": 0.93, "Vzz_axis": "at 60° to its shortest bond (to O)", "isotope": "23Na", "quadrupole_coupling_size_MHz": 1.93, "highest_NQR_line_MHz": 1.09}, "H1": {"Vzz_1e21_V_per_m2": 3.34, "asymmetry": 0.11, "isotope": "2H", "quadrupole_coupling_size_MHz": 0.231, "highest_NQR_line_MHz": 0.179}, "H2": {"Vzz_1e21_V_per_m2": 2.66, "asymmetry": 0.15, "isotope": "2H", "quadrupole_coupling_size_MHz": 0.184, "highest_NQR_line_MHz": 0.145}, "H3": {"Vzz_1e21_V_per_m2": 3.56, "asymmetry": 0.11, "isotope": "2H", "quadrupole_coupling_size_MHz": 0.246, "highest_NQR_line_MHz": 0.191}, "H4": {"Vzz_1e21_V_per_m2": 3.19, "asymmetry": 0.12, "isotope": "2H", "quadrupole_coupling_size_MHz": 0.22, "highest_NQR_line_MHz": 0.172}, "H5": {"Vzz_1e21_V_per_m2": 2.97, "asymmetry": 0.12, "isotope": "2H", "quadrupole_coupling_size_MHz": 0.205, "highest_NQR_line_MHz": 0.16}, "H6": {"Vzz_1e21_V_per_m2": 2.53, "asymmetry": 0.09, "isotope": "2H", "quadrupole_coupling_size_MHz": 0.175, "highest_NQR_line_MHz": 0.135}, "H7": {"Vzz_1e21_V_per_m2": 2.98, "asymmetry": 0.13, "isotope": "2H", "quadrupole_coupling_size_MHz": 0.206, "highest_NQR_line_MHz": 0.161}, "H8": {"Vzz_1e21_V_per_m2": 2.81, "asymmetry": 0.17, "isotope": "2H", "quadrupole_coupling_size_MHz": 0.194, "highest_NQR_line_MHz": 0.154}, "H9": {"Vzz_1e21_V_per_m2": 2.91, "asymmetry": 0.08, "isotope": "2H", "quadrupole_coupling_size_MHz": 0.201, "highest_NQR_line_MHz": 0.155}, "H10": {"Vzz_1e21_V_per_m2": 3.16, "asymmetry": 0.13, "isotope": "2H", "quadrupole_coupling_size_MHz": 0.219, "highest_NQR_line_MHz": 0.171}, "Si": {"Vzz_1e21_V_per_m2": -2.97, "asymmetry": 0.55}, "O1": {"Vzz_1e21_V_per_m2": -12.3, "asymmetry": 0.88, "isotope": "17O", "quadrupole_coupling_size_MHz": 7.64, "highest_NQR_line_MHz": 2.06}, "O2": {"Vzz_1e21_V_per_m2": -12.1, "asymmetry": 0.87, "isotope": "17O", "quadrupole_coupling_size_MHz": 7.48, "highest_NQR_line_MHz": 2.02}, "O3": {"Vzz_1e21_V_per_m2": -12.4, "asymmetry": 0.84, "isotope": "17O", "quadrupole_coupling_size_MHz": 7.69, "highest_NQR_line_MHz": 2.09}, "O4": {"Vzz_1e21_V_per_m2": 9.2, "asymmetry": 0.79, "isotope": "17O", "quadrupole_coupling_size_MHz": 5.69, "highest_NQR_line_MHz": 1.56}, "O5": {"Vzz_1e21_V_per_m2": 3.84, "asymmetry": 0.09, "isotope": "17O", "quadrupole_coupling_size_MHz": 2.38, "highest_NQR_line_MHz": 0.711}, "O6": {"Vzz_1e21_V_per_m2": 10.5, "asymmetry": 0.56, "isotope": "17O", "quadrupole_coupling_size_MHz": 6.49, "highest_NQR_line_MHz": 1.84}, "O7": {"Vzz_1e21_V_per_m2": -12.3, "asymmetry": 0.84, "isotope": "17O", "quadrupole_coupling_size_MHz": 7.59, "highest_NQR_line_MHz": 2.06}, "O8": {"Vzz_1e21_V_per_m2": 3.77, "asymmetry": 0.32, "isotope": "17O", "quadrupole_coupling_size_MHz": 2.33, "highest_NQR_line_MHz": 0.687}}}, "structure": {"cell": {"a": 6.593, "b": 7.843, "c": 8.425, "alpha": 108.71, "beta": 98.05, "gamma": 105.1}, "sites": [["Na", "2i", 0.129, 0.3133, 0.1612], ["Na", "2i", 0.3168, 0.5429, 0.6502], ["H", "2i", 0.0062, 0.8437, 0.2143], ["H", "2i", 0.0703, 0.7697, 0.5797], ["H", "2i", 0.1395, 0.1671, 0.4131], ["H", "2i", 0.1533, 0.469, 0.8915], ["H", "2i", 0.2488, 0.1908, 0.8454], ["H", "2i", 0.2821, 0.9181, 0.4399], ["H", "2i", 0.2912, 0.6869, 0.9879], ["H", "2i", 0.3846, 0.6795, 0.4051], ["H", "2i", 0.422, 0.139, 0.0422], ["H", "2i", 0.4586, 0.68, 0.2385], ["Si", "2i", 0.4699, 0.0359, 0.2667], ["O", "2i", 0.0868, 0.2745, 0.4215], ["O", "2i", 0.1286, 0.2398, 0.8729], ["O", "2i", 0.1722, 0.5959, 0.8868], ["O", "2i", 0.2598, 0.9761, 0.3511], ["O", "2i", 0.3254, 0.8167, 0.5766], ["O", "2i", 0.3847, 0.1541, 0.1551], ["O", "2i", 0.4198, 0.5964, 0.3032], ["O", "2i", 0.4876, 0.1483, 0.857]], "relaxed_in": "r²SCAN+rVV10", "starting_structure": "a calculated one from the Materials Project"}, "ground_state": {"method": "r²SCAN+rVV10", "program": "dft", "energy_above_hull_meV_per_atom": 3, "magnetic_order": "none"}, "notes_on_the_results": {"notes": ["Where the asymmetry is near 1, Vzz's sign and axis say little."]}, "run_times": {"this_property": ["r²SCAN+rVV10 single point with electric field gradients (42 atoms, 120 k-points): 17 s on 16 vCPUs (AMD EPYC)."]}}